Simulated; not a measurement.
{"formula": "MnNi2InN", "space_group": "P4/mmm", "property": "Bader charges", "method": {"name": "r²SCAN, with Bader's analysis of the density", "program": "our DFT code", "known_error": "In our tests on over 100 crystals, our DFT code's and VASP's mean charges of an element differed by 0.01 e in the median, and by about 0.3 e at most, in perchlorates, where our DFT code's match a calculation with all the electrons."}, "notes": ["A Bader charge is not an oxidation state: in a salt it's usually smaller, and in an alloy it also counts how the atoms share the space.", "Our own script averages the atoms' charges, and gives any maximum of the density on a bond between two like atoms of a non-metal or metalloid to those atoms.", "Electrons between the atoms, as in an electride, count as an atom's unless the density has a maximum there.", "The remaining notes are on the crystal's structure and ground state.", "r²SCAN can give a metal moments that are too large, or that the real one lacks, and can choose the wrong order."], "values": {"mean_charges_e": {"Mn": 0.85, "Ni": 0.16, "In": 0.2, "N": -1.38}, "mean_basin_volumes_Å3": {"Mn": 10.5, "Ni": 11.6, "In": 17.4, "N": 8.8}}, "structure": {"cell": {"a": 3.946, "c": 3.841}, "sites": [["Mn", "1a", 0, 0, 0], ["Ni", "2e", 0, 0.5, 0.5], ["In", "1c", 0.5, 0.5, 0], ["N", "1b", 0, 0, 0.5]], "relaxed_in": "r²SCAN", "starting_structure": "a calculated one from the Alexandria database"}, "ground_state": {"method": "r²SCAN", "program": "our DFT code", "energy_above_hull_meV_per_atom": 112, "magnetic_order": "antiferromagnetic"}, "run_times": {"this_property": ["Our DFT code, r²SCAN single point with Bader charges (10 atoms, 810 k-points, spin-polarised): 17 s on 16 vCPUs (Intel Xeon)."]}}